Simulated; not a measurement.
{"formula": "Y3BSe6", "space_group": "Cmc2_1", "property": "electric field gradients and quadrupole couplings", "method": {"name": "r²SCAN+rVV10", "program": "dft", "known_error": "In our tests on 74 crystals, 83 quadrupole couplings of various elements lay typically 10% from the measured ones, and within 25% four times in five, though small ones can be far off."}, "notes": ["The gradients are for atoms at rest. Vzz is the tensor's principal value of largest size. A coupling is the size of eQVzz/h, for the isotope's tabulated quadrupole moment Q (Stone, IAEA, INDC(NDS)-0833, 2021). A site's number counts its element's sites in the structure's order.", "The remaining notes are on the crystal's structure and ground state.", "The gap in r²SCAN+rVV10 is typically 20 to 30% too narrow, by our tests."], "values": {"sites": {"Y1": {"Vzz_1e21_V_per_m2": 5.16, "asymmetry": 0.62}, "Y2": {"Vzz_1e21_V_per_m2": -5.21, "asymmetry": 0.66}, "B": {"Vzz_1e21_V_per_m2": 0.155, "asymmetry": 0.69, "Vzz_axis": "at 81° to its shortest bond (to Se)", "isotope": "11B", "quadrupole_coupling_size_MHz": 0.152, "highest_NQR_line_MHz": 0.082}, "Se1": {"Vzz_1e21_V_per_m2": 25.5, "asymmetry": 0.03}, "Se2": {"Vzz_1e21_V_per_m2": 18.1, "asymmetry": 0.14}, "Se3": {"Vzz_1e21_V_per_m2": 22.5, "asymmetry": 0.37}, "Se4": {"Vzz_1e21_V_per_m2": -3.38, "asymmetry": 0.7}}}, "structure": {"cell": {"a": 11.049, "b": 13.554, "c": 6.511}, "sites": [["Y", "4a", 0, 0.0985, 0], ["Y", "8b", 0.1815, 0.4001, 0.1093], ["B", "4a", 0, 0.3023, 0.6545], ["Se", "4a", 0, 0.2891, 0.3366], ["Se", "4a", 0, 0.4474, 0.773], ["Se", "8b", 0.1524, 0.2412, 0.7956], ["Se", "8b", 0.163, 0.0363, 0.3042]], "relaxed_in": "r²SCAN+rVV10", "starting_structure": "a calculated one from the Alexandria database"}, "ground_state": {"method": "r²SCAN+rVV10", "program": "dft", "energy_above_hull_meV_per_atom": 71, "magnetic_order": "none"}, "notes_on_the_results": {"notes": ["By Löwdin's projections, B's p orbital along the axis of Vzz holds 0.75 electrons, and the two across it 0.77 each on average. These counts move charge from anions to cations, so they compare only between sites with like neighbours, and to about 0.03 electron. In our tests an imbalance of under 0.2 electron followed the gradient poorly."]}, "run_times": {"this_property": ["r²SCAN+rVV10 single point with electric field gradients (20 atoms, 90 k-points): 23 s on 16 vCPUs (Intel Xeon).", "r²SCAN+rVV10 single point (20 atoms, 90 k-points): 36 s on 16 vCPUs (Intel Xeon).", "Together these used 16 vCPU-minutes."]}}